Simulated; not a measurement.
{"formula": "RbLiMnCl4", "space_group": "P2_1/m", "property": "band gap", "method": {"name": "HSE06, without phonons or spin–orbit coupling", "program": "dft"}, "notes": ["HSE06's band edges were sought on its k-mesh, at points where the ground state's bands lie at or near their edges, and where its own levels pointed to a narrower gap. So a place that symmetry doesn't fix is usually taken from those bands, and is only rough.", "Excitations within a partly filled d shell can absorb light far below this gap.", "Coordinates of k are in the reciprocal axes of the conventional cell.", "The remaining notes are on the crystal's structure and ground state.", "r²SCAN+U+rVV10 can choose the wrong magnetic order, or give one to a crystal that really has none."], "caution": "The crystal's structure or ground state is in some doubt; see the notes after the results.", "structure": {"cell": {"a": 6.242, "b": 6.744, "c": 8.171, "beta": 98.8}, "sites": [["Rb", "2e", 0.2093, 0.25, 0.0623], ["Li", "2e", 0.3569, 0.25, 0.6728], ["Mn", "2e", 0.8336, 0.25, 0.5575], ["Cl", "2e", 0.4627, 0.25, 0.4225], ["Cl", "2e", 0.6767, 0.25, 0.8508], ["Cl", "4f", 0.0981, -0.0009, 0.6975]], "relaxed_in": "r²SCAN+U+rVV10 (U = 1.7 eV on Mn)", "starting_structure": "a calculated one from the Alexandria database"}, "values": {"band_gap_eV": 5.65, "gap_type": "indirect", "valence_top_at": "zone-boundary point k = (0.5, 0.5, −0.5)", "conduction_bottom_at": "near k = (0.47, 0, −0.24)", "least_direct_gap_eV": 5.7, "least_direct_gap_at": "zone-boundary point k = (0.5, 0, −0.5)", "sizes_of_the_largest_moments_within_atomic_spheres_μB": {"Mn": 4.43}}, "ground_state": {"method": "r²SCAN+U+rVV10", "program": "dft", "energy_above_hull_meV_per_atom": 82, "band_gap_eV": 4.77, "magnetic_order": "antiferromagnetic"}, "notes_on_the_results": {"notes": ["The remaining notes are on the crystal's structure and ground state.", "The crystal's relaxation moved far from the starting structure."], "on_the_method": {"known_error": "We have no test on such salts of divalent manganese, and in our tests on ten ionic halides without moments, to which it gave 4 to 6 eV, HSE06 was 1.1 to 2.6 eV narrower than the measured band gap."}}, "run_times": {"this_property": ["HSE06 single point with band energies (14 atoms, 18 k-points, bands at 7 k-points, spin-polarised): 45 s on 16 vCPUs (Intel Xeon)."]}}